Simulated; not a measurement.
{"formula": "Sc2PtZn", "space_group": "Fm-3m", "property": "surface energy and work function", "of": {"face": "(1 1 1)", "termination": "half a plane of Zn, with Sc at 0.95 Å beneath it as cut"}, "method": {"name": "r²SCAN on a slab", "program": "dft", "known_error": "In our r²SCAN tests, work functions were 0.2 eV too low on average and up to 0.7 (37 faces of 16 crystals), and five elements' mean surface energies within 21% of measurement; compounds' are untested."}, "notes": ["The surface stress is rough: in our test on one face of a metal, it went from 0.8 to 1.9 N/m with the mesh and the thickness.", "The cut leaves half of one plane on each side, and a face that ends in a whole plane can have very different values.", "The cut breaks 21.2 Sc–Zn (2.86 Å), 15.9 Pt–Zn (3.30 Å), 15.9 Sc–Sc (3.30 Å) and 10.6 Sc–Pt (2.86 Å) bonds per nm², for the two new faces together.", "The slab is bare and stoichiometric. A learned potential (PET-OMat) chose its cut and starting positions, from which r²SCAN relaxed it. A reconstruction may have been missed, and no other thickness was tried.", "The values leave out spin–orbit coupling."], "structure": {"cell": {"a": 6.596}, "sites": [["Sc", "8c", 0.25, 0.25, 0.25], ["Pt", "4a", 0, 0, 0], ["Zn", "4b", 0.5, 0.5, 0.5]], "relaxed_in": "r²SCAN", "starting_structure": "a calculated one from the Open Quantum Materials Database", "slab": {"atoms": 32, "thickness_A": 15.2, "surface_cell": {"a": 4.66, "b": 8.08, "gamma": 90.0}}}, "values": {"surface_energy_J_per_m2": 1.45, "work_function_eV": 3.41, "tensile_surface_stress_averaged_over_directions_N_per_m": 2.4, "outer_atoms_move_out_from_slab_middle_A": {"Zn": -0.17}}, "ground_state": {"method": "r²SCAN", "program": "dft", "energy_above_hull_meV_per_atom": 0, "magnetic_order": "none"}, "notes_on_the_results": {"notes": ["Another cut of this face gives 1.48 J/m², as the mean of its two sides."]}, "run_times": {"this_property": ["The learned potential PET-OMat, first guess at the structure, which DFT may not use (4 atoms): 8 s on 4 vCPUs (AMD EPYC).", "The learned potential PET-OMat, screening and relaxations of candidate slabs, 3 runs (at most 112 atoms): from 29 s (1 face) to 1.8 min (8 faces) on 16 vCPUs (AMD EPYC), summing to 2.9 min.", "r²SCAN relaxation in a fixed cell, 4 runs (cell with vacuum): from 16 s (16 atoms, 64 k-points, 4 steps) to 46 s (32 atoms, 40 k-points, 5 steps) on 16 vCPUs, summing to 1.9 min.", "r²SCAN single point, 5 runs: from 17 s (16 atoms, 144 k-points, cell with vacuum) to 41 s (32 atoms, 84 k-points, cell with vacuum) on 16 vCPUs (AMD EPYC), summing to 2.4 min.", "r²SCAN single point, 3 runs (4 atoms): from 25 s (2,592 k-points) to 59 s (3,024 k-points) on 4 vCPUs, summing to 2.0 min.", "Together these used 2.1 vCPU-hours.", "These runs were for 4 cuts of its faces together."]}}